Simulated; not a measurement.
{"formula": "CaLaMgNbO6", "space_group": "Cm", "property": "orbital make-up of the electronic states", "method": {"name": "r²SCAN, with Löwdin's projections of the states", "program": "our DFT code", "known_error": "In our tests on 61 crystals, our DFT code and VASP agreed within 0.05 eV on a centre and 1 point on a share nine times in ten, but another choice of orbitals often changes a share by 10 to 60% of itself, and typically moves a centre by 0.1 eV, or by 0.3 for an early metal's d and 0.7 for a metal's p."}, "notes": ["Our DFT code projects the states on free atoms' orbitals, made orthogonal by Löwdin's method, and our own script averages over energy, so counts and shares are approximate.", "A shell's centre is the mean energy of the middle 80% of its filled states, over all its element's atoms, and its marks are the means around their 10% and 90% points. Its count includes its share of the bonds, so a formally empty shell has one too.", "What a shell has below the lowest energy that is counted, as in the 2s bands of N, O and F, is left out, so its count can be short.", "Energies are from the valence-band top, and states are counted down to −12 eV. A shell may have gaps between its marks, so its centre is a mean and needn't be a level. Weight in a distant band can pull a mark far out, and the centre too.", "The shares of the highest filled and the lowest empty state are means over any states that are degenerate with them. Those within 0.3 eV can differ, since a flatter band nearby can outweigh that state.", "The rest of the states lies in shells that aren't named, such as most elements' outer s, or in no orbital, as between the atoms. Most metals' empty p shells aren't projected on, so their neighbours' counts and shares take in part of that weight.", "The empty d shell of Ca is projected on for the shares, and not for the counts.", "The d shells of Ca and La are wide enough to take in part of the neighbours' states, so their weight in the filled states can be too high.", "The f shell of La is empty in the free atom, so its count is mixed in from other states, and its weight in the filled states depends much on the projection.", "r²SCAN puts the empty f levels of La too low, so their share of the lowest empty states can be too high.", "The remaining notes are on the crystal's structure and ground state.", "In a wide-gap oxide of Ti, V, Nb, Ta, Mo or W, the gap in r²SCAN is typically 0 to 15% below the measured edge of absorption, by our tests."], "structure": {"cell": {"a": 9.667, "b": 5.579, "c": 5.591, "beta": 125.25}, "sites": [["Ca", "2a", 0, 0, 0], ["La", "2a", 0.4983, 0, 0.4675], ["Mg", "2a", 0.7498, 0, 0.2305], ["Nb", "2a", 0.248, 0, 0.7293], ["O", "2a", 0.0082, 0, 0.5885], ["O", "2a", 0.4931, 0, 0.8812], ["O", "4b", 0.1979, 0.2443, 0.4315], ["O", "4b", 0.3032, 0.2488, 0.0255]], "relaxed_in": "r²SCAN", "starting_structure": "a calculated one from the Alexandria database"}, "values": {"filled_shells": {"La 5d": {"electrons_per_atom": 1.2, "centre_eV": -2.34, "lower_mark_eV": -3.8, "upper_mark_eV": -0.7}, "La 4f": {"electrons_per_atom": 0.2, "centre_eV": -1.36, "lower_mark_eV": -3.2, "upper_mark_eV": -0.3}, "Nb 4d": {"electrons_per_atom": 2.5, "centre_eV": -3.29, "lower_mark_eV": -4.1, "upper_mark_eV": -2.1}, "O 2p": {"electrons_per_atom": 5.0, "centre_eV": -1.69, "lower_mark_eV": -3.6, "upper_mark_eV": -0.3}}, "shares_within_0.3_eV_of_the_valence_band_top_percent": {"O 2p": 94, "La 5d": 1, "Ca 3d": 1, "La 4f": 1, "the rest": 2}, "shares_within_0.3_eV_of_the_conduction_band_bottom_percent": {"Nb 4d": 61, "O 2p": 17, "La 4f": 7, "La 5d": 6, "Ca 3d": 2, "the rest": 5}, "shares_of_the_highest_filled_state_percent": {"O 2p": 95, "Ca 3d": 2, "La 5d": 1, "the rest": 2}, "shares_of_the_lowest_empty_state_percent": {"Nb 4d": 59, "O 2p": 21, "La 5d": 10, "Ca 3d": 3, "La 4f": 1, "the rest": 7}}, "ground_state": {"method": "r²SCAN", "program": "our DFT code", "energy_above_hull_meV_per_atom": 6, "magnetic_order": "none"}, "run_times": {"this_property": ["Our DFT code, r²SCAN single point with density of states, 2 runs (10 atoms, 7×7×7 k-mesh, 14×14×14 k-mesh for the density of states): 42 to 43 s each on 16 vCPUs (AMD EPYC).", "Of these, the runs added for the analysis of the shells (methods run: r²SCAN) used 11 vCPU-minutes.", "Of these, the runs added for the analysis of the band edges (methods run: r²SCAN) used 11 vCPU-minutes.", "A calculation may also rest on runs that weren't added for it."]}}